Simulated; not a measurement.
{"formula": "K2MoO3S", "space_group": "C2/m", "property": "surface energy and band edges", "of": {"face": "(1 0 0)", "termination": "K, with O at 0.71 Å beneath it as cut"}, "method": {"name": "r²SCAN on a slab, with HSE06 for the band edges that are marked so", "program": "dft", "known_error": "In our tests on ten faces, ionisation energies were on average 0.4 eV off in HSE06 and 0.8 in r²SCAN, and up to 1.1 and 1.7 too low (MgO), and seven faces' affinities 0.3 and 0.4 eV off on average, and up to 0.9 and 1.2; the surface energy is untested."}, "notes": ["The cut isn't flat, but goes round some atoms.", "The cut breaks 12.8 K–O (2.73 to 2.79 Å) and 4.3 K–S (3.17 Å) bonds per nm², for the two new faces together.", "The slab is bare and stoichiometric. A learned potential (PET-OMat) chose its cut and starting positions, from which r²SCAN relaxed it, with its middle held. A reconstruction may have been missed.", "The remaining notes are on the crystal's structure and ground state.", "In a wide-gap oxide of Ti, V, Nb, Ta, Mo or W, the gap in r²SCAN is typically 0 to 15% below the measured edge of absorption, by our tests."], "values": {"surface_energy_J_per_m2": 0.27, "ionisation_energy_eV": 4.17, "electron_affinity_eV": 0.91, "ionisation_energy_hse06_eV": 4.63, "electron_affinity_hse06_eV": 0.6, "gap_at_face_eV": 3.25, "tensile_surface_stress_averaged_over_directions_N_per_m": 0.1, "outer_atoms_move_out_from_slab_middle_A": {"K": -0.28}}, "structure": {"cell": {"a": 12.953, "b": 6.144, "c": 7.611, "beta": 109.24}, "sites": [["K", "4i", 0.0077, 0, 0.2952], ["K", "4i", 0.3265, 0, 0.7645], ["Mo", "4i", 0.3503, 0, 0.2908], ["O", "4i", 0.4493, 0, 0.1802], ["O", "8j", 0.1343, 0.2659, 0.5699], ["S", "4i", 0.1811, 0, 0.0824]], "relaxed_in": "r²SCAN", "starting_structure": "a calculated one from the Materials Project", "slab": {"atoms": 42, "thickness_A": 18.3, "surface_cell": {"a": 6.14, "b": 7.61, "gamma": 90.0}}}, "ground_state": {"method": "r²SCAN", "program": "dft", "energy_above_hull_meV_per_atom": 0, "magnetic_order": "none"}, "notes_on_the_results": {"notes": ["Another cut of this face gives 0.36 J/m²."]}, "run_times": {"this_property": ["The learned potential PET-OMat, first guess at the structure, which DFT may not use (14 atoms): 11 s on 4 vCPUs (AMD EPYC).", "The learned potential PET-OMat, screening and relaxations of candidate slabs, 3 runs (at most 128 atoms): from 2.1 min (1 face) to 9.7 min (16 faces) on 16 vCPUs (AMD EPYC), summing to 15 min.", "r²SCAN relaxation in a fixed cell, 8 runs (9 k-points, cell with vacuum): from 13 s (28 atoms, 6 steps) to 31 s (42 atoms, 5 steps) on 16 vCPUs (AMD EPYC), summing to 2.8 min.", "r²SCAN single point, 6 runs (cell with vacuum): from 10 s (28 atoms, 16 k-points) to 21 s (42 atoms, 12 k-points) on 16 vCPUs (AMD EPYC), summing to 1.8 min.", "r²SCAN single point, 9 runs: from 11 s (14 atoms, 48 k-points) to 35 s (28 atoms, 12 k-points, cell with vacuum) on 4 vCPUs (AMD EPYC), summing to 3.2 min.", "r²SCAN single point with band energies, 4 runs (42 atoms, cell with vacuum): from 29 s to 48 s (both of those: 16 k-points, bands at 13 k-points) on 16 vCPUs, summing to 2.6 min.", "r²SCAN single point with band energies, 2 runs (14 atoms, bands at 1 k-point): 8 s (3×3×3 k-mesh) and 9 s (30 k-points) on 4 vCPUs (AMD EPYC).", "HSE06 single point with band energies (14 atoms, 3×3×3 k-mesh, bands at 2 k-points): 15 s on 16 vCPUs (AMD EPYC).", "HSE06 single point, 4 runs (28 atoms, 4 k-points, cell with vacuum): 18 to 27 s each on 16 vCPUs (AMD EPYC), summing to 92 s.", "Together these used 6.5 vCPU-hours.", "These runs were for 4 cuts of its faces together."]}}